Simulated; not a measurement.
{"formula": "Re2Al", "space_group": "I4/mmm", "property": "electric field gradients and quadrupole couplings", "method": {"name": "r²SCAN", "program": "dft", "known_error": "In our tests on 74 crystals, 83 quadrupole couplings of various elements lay typically 10% from the measured ones, and within 25% four times in five, though small ones can be far off."}, "notes": ["The gradients are for atoms at rest. Vzz is the tensor's principal value of largest size. A coupling is the size of eQVzz/h, for the isotope's tabulated quadrupole moment Q (Stone, IAEA, INDC(NDS)-0833, 2021). The gradients are calculated with harder PAW data than usual, which can change the gradients at elements other than Re by about a tenth.", "Spin–orbit coupling is left out, which can move the gradients at and beside Re. In our tests it moved some heavy elements' by next to nothing, and Bi's in Bi₂Se₃ by over half."], "caution": "Some of these results are doubtful; see the notes after them.", "structure": {"cell": {"a": 2.984, "c": 9.564}, "sites": [["Re", "4e", 0, 0, 0.3307], ["Al", "2a", 0, 0, 0]], "relaxed_in": "r²SCAN", "starting_structure": "a calculated one from the Materials Project"}, "values": {"sites": {"Re": {"Vzz_1e21_V_per_m2": 5.29, "asymmetry": 0.0, "Vzz_axis": "along c", "isotope": "187Re", "quadrupole_coupling_size_MHz": 248, "highest_NQR_line_MHz": 74.5}, "Al": {"Vzz_1e21_V_per_m2": -0.26, "asymmetry": 0.0, "isotope": "27Al", "quadrupole_coupling_size_MHz": 0.923, "highest_NQR_line_MHz": 0.277}}}, "ground_state": {"method": "r²SCAN", "program": "dft", "energy_above_hull_meV_per_atom": 0, "magnetic_order": "none"}, "notes_on_the_results": {"notes": ["By Löwdin's projections, Re's d orbitals hold 6.11 electrons, and dxy + dx²−y² − (dxz + dyz)/2 − dz² is −0.03, with z along the axis of Vzz. These counts move charge from anions to cations, so they compare only between sites with like neighbours, and to about 0.03 electron. A positive imbalance makes Vzz more positive, but uneven p orbitals, which aren't counted, often outweigh it.", "At Al, a coarser mesh of k-points may change the gradient by up to a quarter, or by 0.04 × 10²¹ V/m² where it is small."]}, "run_times": {"this_property": ["r²SCAN single point with electric field gradients (3 atoms, 24,696 k-points, 800 eV cutoff): 33 s on 16 vCPUs (AMD EPYC).", "r²SCAN single point with electric field gradients (3 atoms, 9,600 k-points, 800 eV cutoff): 38 s on 4 vCPUs (AMD EPYC).", "r²SCAN single point (3 atoms, 6,561 k-points): 11 s on 4 vCPUs (AMD EPYC).", "Together these used 12 vCPU-minutes."]}}